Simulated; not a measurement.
{"formula": "CuSbS2", "space_group": "Pnma", "property": "orbital make-up of the electronic states", "method": {"name": "r²SCAN+rVV10, with Löwdin's projections of the states", "program": "our DFT code", "known_error": "In our tests on 61 crystals, our DFT code and VASP agreed within 0.05 eV on a centre and 1 point on a share nine times in ten, but another choice of orbitals often changes a share by 10 to 60% of itself, and typically moves a centre by 0.1 eV, or by 0.3 for an early metal's d and 0.7 for a metal's p."}, "notes": ["Our DFT code projects the states on free atoms' orbitals, made orthogonal by Löwdin's method, and our own script averages over energy, so counts and shares are approximate.", "A shell's centre is the mean energy of the middle 80% of its filled states, over all its element's atoms, and its marks are the means around their 10% and 90% points. Its count includes its share of the bonds, so a formally empty shell has one too.", "Energies are from the valence-band top, and states are counted down to −12 eV, or −17 for Sb 5s, Sb 5p and S 3p. A shell may have gaps between its marks, so its centre is a mean and needn't be a level. Weight in a distant band can pull a mark far out, and the centre too.", "The shares of the highest filled and the lowest empty state are means over any states that are degenerate with them. Those within 0.3 eV can differ, since a flatter band nearby can outweigh that state.", "The rest of the states lies in shells that aren't named, such as most elements' outer s, or in no orbital, as between the atoms. Most metals' empty p shells aren't projected on, so their neighbours' counts and shares take in part of that weight.", "These states are calculated without spin–orbit coupling, which would split Sb 5p.", "The remaining notes are on the crystal's structure and ground state.", "r²SCAN+rVV10 puts Cu's and Ag's filled d levels too high, so such a compound's gap is typically 0.6 to 1.1 eV too narrow, and can close."], "caution": "The crystal's structure or ground state is in some doubt; see the notes after the results.", "values": {"filled_shells": {"Cu 3d": {"electrons_per_atom": 9.7, "centre_eV": -2.03, "lower_mark_eV": -4.0, "upper_mark_eV": -0.8}, "Sb 5s": {"electrons_per_atom": 1.8, "centre_eV": -8.96, "lower_mark_eV": -14.2, "upper_mark_eV": -2.5}, "Sb 5p": {"electrons_per_atom": 2.5, "centre_eV": null, "lower_mark_eV": null, "upper_mark_eV": -1.4}, "S 3p": {"electrons_per_atom": 4.7, "centre_eV": -3.95, "lower_mark_eV": -6.8, "upper_mark_eV": -0.9}}, "shares_within_0.3_eV_of_the_valence_band_top_percent": {"S 3p": 47, "Cu 3d": 43, "Sb 5p": 3, "Sb 5s": 3, "the rest": 4}, "shares_within_0.3_eV_of_the_conduction_band_bottom_percent": {"Sb 5p": 49, "S 3p": 24, "Sb 5s": 5, "Cu 3d": 4, "the rest": 18}, "shares_of_the_highest_filled_state_percent": {"Cu 3d": 44, "S 3p": 43, "Sb 5p": 4, "Sb 5s": 4, "the rest": 4}, "shares_of_the_lowest_empty_state_percent": {"Sb 5p": 45, "S 3p": 25, "Sb 5s": 6, "Cu 3d": 5, "the rest": 19}}, "structure": {"cell": {"a": 6.045, "b": 3.772, "c": 14.409}, "sites": [["Cu", "4c", 0.2458, 0.25, 0.1736], ["Sb", "4c", 0.2738, 0.25, 0.9364], ["S", "4c", 0.1216, 0.25, 0.3224], ["S", "4c", 0.378, 0.25, 0.5986]], "relaxed_in": "r²SCAN+rVV10", "starting_structure": "a measured one from the Crystallography Open Database"}, "ground_state": {"method": "r²SCAN+rVV10", "program": "our DFT code", "energy_above_hull_meV_per_atom": 2, "magnetic_order": "none"}, "notes_on_the_results": {"notes": ["Part of Sb 5p lies far down, among the s bands, which pull its lower mark down to −12.3 eV, and can pull its centre too, which comes out at −4.92 eV, so neither is given as a value.", "The remaining notes are on the crystal's structure and ground state.", "Learned potentials relaxed some other structures of this formula and put them higher, and DFT didn't calculate them, so one may still be lower."]}, "run_times": {"this_property": ["Our DFT code, r²SCAN+rVV10 single point with density of states (16 atoms, 84 k-points, 540-point k-mesh for the density of states): 27 s on 16 vCPUs (AMD EPYC)."]}}